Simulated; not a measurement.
{"fragment": "CHCHCHCHCH", "formula": "C5H5", "face": "NiSi(010)", "about": "Part of a network of reactions for the thermal atomic layer deposition of NiSi on itself. The slab was cut from the crystal at rev-vdW-DF2's lattice (a = 5.156, b = 3.364, c = 5.600 Å), and is 6.7 Å thick, with its lowest 40% of atoms held and Ni and Si outermost. In rev-vdW-DF2 its surface energy is 16% above that of the lowest face that was tried, (111), at chemical potentials midway between those of the film's equilibria with its two neighbouring solids. In rev-vdW-DF2's tests of this slab with Cl, CO and an adatom, a finer k-mesh than the energies' moved an energy of adsorption by up to 0.01 eV (0.9%), a wider cell (where the site was the same) by 0.05 eV (3.9%), and more held layers by 0.03 eV (2.3%), where the percentages are of those energies' mean size. Large adsorbates in the wide cell also shift the top atoms sideways, by up to 0.5 Å, which those tests don't cover. ", "method": "Plane-wave PAW DFT. rev-vdW-DF2 made the structures and vibrations, from starts that learned potentials proposed, and r²SCAN+rVV10, optB88-vdW and RPBE are single points on those structures. optB88-vdW is close kin to rev-vdW-DF2, so their agreement shows little, and RPBE has no dispersion, so it binds large fragments too weakly. A star marks what is adsorbed. Each fragment is alone in its cell on a clean face, where a film that grows is crowded and rough. Energies are electronic, with no zero-point energy unless they say so. The slab is Ni40Si40, with its lowest 32 atoms held, in a cell of 1.16 nm² by 22.5 Å, with a dipole correction. Its k-mesh is 2×2 shifted for structures and 3×3 shifted for energies, which are extrapolated from a Gaussian smearing of 0.2 eV. Each energy had a search for lower electronic states. rev-vdW-DF2's also tested for a magnet, and the other methods have spin only where it found one. Free molecules and solids were relaxed in rev-vdW-DF2 too, in cells and meshes of their own, and each method has one cutoff for them and the slab. Atoms count as bonded within 1.22 times the sum of their covalent radii plus 0.1 Å, and hollows of different stacking aren't told apart. Wavenumbers are with the slab held still, so by the reduced mass the stretch of a bond to one of its atoms is too low, by up to about half where that atom is much the lighter.", "search": "The learned potential PET-MAD relaxed 112 starts, which were made by docking it at random sites. It then tried 96 changes to the lowest. Another learned potential relaxed 144 more starts. DFT relaxed 5 of the proposed structures.", "known_errors": ["Against 9 binding energies of H, O and small molecules on Ru, Rh and Ir, derived from measurements, the mean absolute error was 0.33 eV (29% of the mean size) in rev-vdW-DF2, 0.49 (43%) in r²SCAN+rVV10, 0.33 (29%) in optB88-vdW and 0.29 (25%) in RPBE. In rev-vdW-DF2, all of them were too strong. RPBE's error is mostly that of NH₃ and two alkanes, which it binds too weakly or not at all. In rev-vdW-DF2, 7 differences between them of over 0.2 eV (0.61 on average) were 25% off, and 100% had the right sign. So rev-vdW-DF2 missed our pass mark (0.2 eV and 25%, with differences under 50% off and 85% right in sign). Trends between faces are barely tested. No measured case had a halogen, a precursor or a large ligand, or was on Mo or a compound.", "A random 75 early fragments were searched again, about three times as hard and from another seed. In rev-vdW-DF2 that found a state over 0.1 eV lower (3% of a mean formation energy) in 6 of them, by at most 0.8 eV. The larger ones among them had had about 50 to 65 starts on PET-MAD, where later ones have 112."], "first_starts_that_became_something_else_on_PET-MAD": {"(Cp)*": 4, "cyclo[CH(CHCH)CHCH]*": 3, "CHCHCHCCH* + H*": 1}, "formation_energy_eV": {"reaction": "5 CH4(g) → CHCHCHCHCH* + 7.5 H2(g)", "rev-vdW-DF2": 4.58, "r²SCAN+rVV10": 5.04, "optB88-vdW": 4.55, "RPBE": 6.32, "range": "1.77 eV, 35% of their mean size (0.49 eV without RPBE)", "signs": "agree"}, "in_rev-vdW-DF2": {"bonded": "C to 2 Si; C to 1 Ni (×3); C to 1 Ni and 1 Si", "bonds_to_the_slab_Å": {"C1–Si(s)": [1.92, 1.93], "C3–Ni(s)": [2.12], "C5–Ni(s)": [2.06], "C7–Ni(s)": [2.18], "C9–Si(s)": [1.9], "C9–Ni(s)": [2.06]}, "own_bonds_Å": {"C1–C3": 1.51, "C3–C5": 1.41, "C5–C7": 1.44, "C7–C9": 1.42}, "bader_charge_e": -2.16, "bader_charges_e": {"C1": -1.24, "C3": -0.1, "C5": -0.1, "C7": -0.1, "C9": -0.79}, "work_function_eV": {"clean": 5.01, "with_it": 4.42}, "d_band_centre_of_the_bonded_atoms_when_clean_eV": -1.77, "largest_move_of_a_slab_atom_Å": 1.09, "wavenumbers_cm-1": "155 244 261 322 381 402 474 529 555 597 737 771 809 857 873 907 932 984 1102 1116 1188 1253 1345 1411 1450 2863 2976 3001 3021 3059", "poses_and_their_eV_above_it_on_the_structures_mesh": [["C to 2 Si; C to 1 Ni (×3); C to 1 Ni and 1 Si", 0.0], ["C to 1 Si (×2); C to 1 Ni; C to 1 Ni and 1 Si", 0.13], ["C to 1 Ni and 1 Si; C to 1 Ni; C to 1 Si (×2)", 0.17], ["C to 1 Si; C to 1 Ni (×2); C to 2 Si", 0.23], ["C to 2 Si; C to 1 Ni; C to 2 Ni and 1 Si; H to 1 Ni", 0.54]], "structure_Å": "C1 0.00 0.00 1.32; H2 -0.65 -0.09 2.22; C3 1.36 0.52 1.71; H4 1.38 1.56 2.07; C5 2.45 -0.27 2.11; H6 3.24 0.22 2.68; C7 2.55 -1.70 1.97; H8 3.31 -2.18 2.60; C9 1.60 -2.52 1.30; H10 1.54 -3.56 1.64; Si(s) 0.13 -1.71 0.42; Si(s) -0.95 1.01 0.00; Ni(s) 2.76 0.26 0.14; Ni(s) 3.20 -2.39 0.01"}, "notes_on_the_results": {"doubts": ["It moves an atom of the slab by 1.09 Å, so it doesn't simply lie on the face as that was cut."]}, "run_times": ["a search for a fragment's poses with the learned potential PET-MAD (90 atoms): 790 s on 16 vCPUs (AMD EPYC).", "relaxations with a learned potential, and not DFT (90 atoms): 31 s on one shared H100.", "rev-vdW-DF2 relaxation of a slab, 6 runs (80 to 90 atoms): 40 to 285 s each on 16 vCPUs (AMD EPYC, Intel Xeon).", "rev-vdW-DF2 single point on a slab, with a search for lower electronic states, 3 runs (80 to 90 atoms): 25 to 591 s each on 16 vCPUs (AMD EPYC, Intel Xeon).", "r²SCAN+rVV10 single point on a slab, with a search for lower electronic states, 2 runs (80 to 90 atoms): 182 to 243 s each on 16 vCPUs (AMD EPYC, Intel Xeon).", "optB88-vdW single point on a slab, with a search for lower electronic states, 2 runs (80 to 90 atoms): 43 to 48 s each on 16 vCPUs (AMD EPYC, Intel Xeon).", "RPBE single point on a slab, with a search for lower electronic states, 2 runs (80 to 90 atoms): 28 to 48 s each on 16 vCPUs (AMD EPYC).", "rev-vdW-DF2 force constants of an adsorbate by finite differences in the DFT code, 2 runs (90 atoms): 415 to 734 s each on 16 vCPUs (AMD EPYC, Intel Xeon)."]}